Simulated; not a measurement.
{"formula": "Cd3SnBr8", "space_group": "R-3m", "property": "refractive index and optical absorption", "method": {"name": "r²SCAN+rVV10 by independent particles, moved to HSE06's gap, without excitons, local fields, phonons or spin–orbit coupling", "program": "dft", "known_error": "In our tests on 54 crystals with direct gaps over 1.2 eV, it missed the refractive index measured below the gap by 3% on average, while Abbe numbers were about a quarter too high, and absorption near the edge was often only half the measured."}, "notes": ["Local fields would lower the index and the absorption most for light polarised perpendicular to its layers. In our tests on four layered semiconductors, that index less the one within the layers was 0.2 to 0.6 too high, so a large birefringence may be half the real one, and a small one many times too small or of the wrong sign.", "The onsets share the error of HSE06's gap. In our tests on 31 oxides and halides of Zn, Cd, Ga, In, Ge, Sn or Sb, HSE06's gap was nearly always narrower than the measured one, by 0.55 eV on average.", "Coordinates of k are in the reciprocal axes of the conventional cell.", "The remaining notes are on the crystal's structure and ground state.", "The gap of a halide in r²SCAN+rVV10 is typically 25 to 35% too narrow, by our tests."], "structure": {"cell": {"a": 8.138, "c": 18.921}, "sites": [["Cd", "9d", 0.5, 0, 0.5], ["Sn", "3b", 0, 0, 0.5], ["Br", "6c", 0, 0, 0.2486], ["Br", "18h", 0.1572, 0.8428, 0.0822]], "relaxed_in": "r²SCAN+rVV10", "starting_structure": "a calculated one from the Alexandria database"}, "values": {"refractive_index_at_long_wavelengths": 2.08, "electronic_permittivity": 4.34, "refractive_index_at_589_nm": 2.16, "refractive_index_at_589_nm_by_polarisation": {"across c": 2.18, "along c": 2.12}, "birefringence_at_long_wavelengths": 0.053, "birefringence_at_589_nm": 0.059, "abbe_number": 18, "onset_of_direct_absorption_at_1_per_μm_eV": 3.77, "onset_above_band_gap_eV": 1.1, "onset_of_direct_absorption_at_10_per_μm_eV": 4.09, "direct_absorption_at_589_nm_per_μm": 0, "efficiency_of_an_ideal_solar_cell_0.5_μm_thick_by_direct_absorption_percent": 0.2}, "ground_state": {"method": "r²SCAN+rVV10", "program": "dft", "energy_above_hull_meV_per_atom": 26, "magnetic_order": "none"}, "notes_on_the_results": {"notes": ["Every transition is moved up by 0.58 eV, which makes the least direct gap 3.77 eV, as in HSE06. The band gap in HSE06 is 2.67 eV, and without phonons nothing is absorbed between the two.", "The transition across r²SCAN+rVV10's least direct gap, at a point near k = (0, 0.13, 0.1), is weak: its Kane energy 2|p|²/m is 0.15 eV, as a mean over polarisations (0.19 across c and 0.07 along c). The first transition at that point whose mean Kane energy is 1 eV or more lies 0.55 eV higher.", "Up to 11 eV, the mean ε₂, smoothed by 0.1 eV, has peaks of 4.4 at 4.9 eV, 8.1 at 6.3 eV and 4.9 at 10.0 eV.", "Sunlight (AM1.5G) offers 4.3 mA/cm² above the band gap of 2.67 eV, of which a film 500 nm thick on a mirror, with no reflection at its front, absorbs 0.1 by direct transitions. With only the radiative loss of a perfect absorber with that gap, a film's efficiency would be 0.2%. With so indirect a gap a real film also absorbs with a phonon's help, as silicon does, and could be far more efficient.", "The remaining notes are on the crystal's structure and ground state.", "The crystal's relaxation began in space group C2/m with 12 atoms in the primitive cell, and ended within 0.03 Å of the higher symmetry of space group R-3m."]}, "run_times": {"this_property": ["HSE06 single point with band energies (12 atoms, 3×3×3 k-mesh, bands at 5 k-points): 34 s on 16 vCPUs (AMD EPYC).", "r²SCAN+rVV10 single point with independent-particle optics (12 atoms, 4×4×4 k-mesh, 129 bands, k·p interpolation between the k-points): 34 s on 4 vCPUs (AMD EPYC).", "r²SCAN+rVV10 single point with independent-particle optics (12 atoms, 4×4×4 k-mesh, 1 k-point for the optics, 27 empty bands): 21 s on 4 vCPUs (AMD EPYC).", "Together these used 13 vCPU-minutes."]}}